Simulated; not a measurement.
{"formula": "BaTiF6", "space_group": "R-3m", "property": "infrared spectrum", "method": {"name": "r²SCAN, from the harmonic vibrations at Γ and the Born charges", "program": "dft", "known_error": "In our tests of r²SCAN on 200 measured infrared and Raman lines of 41 crystals, half of the frequencies were within 1.6% and nine in ten within 7%, soft ones worst, but no intensity was compared with a measurement."}, "notes": ["By symmetry, the optical modes are 2A1g + 3Eg, seen in Raman spectra alone; 3A2u + 4Eu, seen in infrared spectra alone; and A1u + A2g, seen in neither.", "The lines are at their harmonic, transverse frequencies, and a negative one is imaginary. Stability away from Γ wasn't calculated. Only some are described one by one, mostly the strongest. Intensities are areas, averaged over directions and for a mole of the formula as it's written. A relative one has the largest as 100, and is null where symmetry forbids the line. Brackets give the direction of the field that is absorbed. Only the main shares of the kinetic energy are given. A line with no motion named may still stretch bonds.", "The remaining notes are on the crystal's structure and ground state.", "The gap of a halide in r²SCAN is typically 25 to 35% too narrow, by our tests."], "caution": "Some of these results are doubtful; see the notes after them.", "structure": {"cell": {"a": 7.407, "c": 7.223}, "sites": [["Ba", "3a", 0, 0, 0], ["Ti", "3b", 0, 0, 0.5], ["F", "18h", 0.1163, 0.8837, 0.6562]], "relaxed_in": "r²SCAN", "starting_structure": "a calculated one from the Materials Project"}, "values": {"infrared_active_lines": 7, "strongest_line_cm-1": null, "as_calculated_for_the_unstable_structure": {"strongest_line_cm-1": 542, "its_intensity_km_per_mol": 1663, "total_intensity_km_per_mol": 3232, "highest_polar_longitudinal_frequency_cm-1": 686, "lines": [{"frequency_cm-1": -38, "symmetry": "A2g", "relative_intensity": null, "raman_active": false, "kinetic_energy": "F 100%", "motion": "turns TiF₆ groups"}, {"frequency_cm-1": 103, "symmetry": "Eu (⊥ c)", "relative_intensity": 16, "raman_active": false, "kinetic_energy": "Ba 53%, F 38%"}, {"frequency_cm-1": 108, "symmetry": "A2u (∥ c)", "relative_intensity": 13, "raman_active": false, "kinetic_energy": "Ba 52%, F 43%"}, {"frequency_cm-1": 257, "symmetry": "Eu (⊥ c)", "relative_intensity": 6, "raman_active": false, "kinetic_energy": "F 68%, Ti 32%", "motion": "bends TiF₆ groups"}, {"frequency_cm-1": 314, "symmetry": "A2u (∥ c)", "relative_intensity": 4, "raman_active": false, "kinetic_energy": "F 68%, Ti 30%", "motion": "bends TiF₆ groups"}, {"frequency_cm-1": 542, "symmetry": "Eu (⊥ c)", "relative_intensity": 100, "raman_active": false, "kinetic_energy": "F 57%, Ti 43%", "motion": "stretches Ti–F antisymmetrically"}, {"frequency_cm-1": 548, "symmetry": "A2u (∥ c)", "relative_intensity": 54, "raman_active": false, "kinetic_energy": "F 51%, Ti 49%", "motion": "stretches Ti–F antisymmetrically"}, {"frequency_cm-1": 618, "symmetry": "A1g", "relative_intensity": null, "raman_active": true, "kinetic_energy": "F 100%", "motion": "stretches Ti–F symmetrically"}], "all_absorbing_lines_cm-1": [103, 108, 182, 257, 314, 542, 548], "their_relative_intensities": [16, 13, 1, 6, 4, 100, 54]}}, "ground_state": {"method": "r²SCAN", "program": "dft", "energy_above_hull_meV_per_atom": 0, "magnetic_order": "none"}, "notes_on_the_results": {"notes": ["No line or strength counts as a value, since the structure is unstable.", "The Born charges, as means over directions and each element's atoms, are 2.85 for Ba, 4.53 for Ti and −1.23 for F.", "An imaginary frequency means that in r²SCAN the crystal would distort along that vibration. Moving the atoms along the vibration at 38i cm⁻¹ would lower the space group to R-3."]}, "run_times": {"this_property": ["r²SCAN DFPT Γ-point phonons, permittivity and Born charges with their ground state (8 atoms, 100 k-points): 54 s on 16 vCPUs (AMD EPYC)."]}}